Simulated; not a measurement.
{"formula": "Pb2Te2O7", "space_group": "Cm", "property": "refractive index and optical absorption", "method": {"name": "r²SCAN by independent particles, moved to HSE06's gap, without excitons, local fields, phonons or spin–orbit coupling", "program": "dft", "known_error": "In our tests on 54 crystals with direct gaps over 1.2 eV, it missed the refractive index measured below the gap by 3% on average, while Abbe numbers were about a quarter too high, and absorption near the edge was often only half the measured."}, "notes": ["If p, d or f levels of Pb and Te form a band edge, spin–orbit coupling mixes them, which can brighten a weak or forbidden transition, though not one that parity forbids.", "The onsets share the error of HSE06's gap. In our tests on 56 compounds of Tl, Pb or Bi, HSE06 without spin–orbit coupling missed the measured gap by 0.5 eV on average, and was usually too wide.", "Coordinates of k are in the reciprocal axes of the conventional cell.", "The remaining notes are on the crystal's structure and ground state.", "The gap in r²SCAN is typically 20 to 30% too narrow, by our tests.", "With spin–orbit coupling a gap in r²SCAN is usually too narrow, so it needn't be nearer the real one than the gap without."], "caution": "Some of these results are doubtful; see the notes after them.", "structure": {"cell": {"a": 7.771, "b": 9.103, "c": 5.343, "beta": 92.16}, "sites": [["Pb", "4b", 0, 0.2142, 0], ["Te", "2a", 0.2126, 0, 0.4557], ["Te", "2a", 0.6749, 0, 0.5465], ["O", "2a", 0.1121, 0, 0.7671], ["O", "2a", 0.4363, 0, 0.6561], ["O", "2a", 0.9878, 0, 0.2876], ["O", "4b", 0.237, 0.3475, 0.7601], ["O", "4b", 0.272, 0.1699, 0.291]], "relaxed_in": "r²SCAN", "starting_structure": "a calculated one from the Alexandria database"}, "values": {"refractive_index_at_long_wavelengths": 2.1, "electronic_permittivity": 4.4, "refractive_index_at_589_nm": 2.18, "refractive_index_at_589_nm_by_polarisation": {"nearly perpendicular to the ab plane": 2.15, "along b": 2.16, "at 7° from a": 2.23}, "birefringence_at_long_wavelengths": 0.066, "birefringence_at_589_nm": 0.079, "abbe_number": 18, "onset_of_direct_absorption_at_1_per_μm_eV": 3.71, "onset_above_band_gap_eV": 0.22, "onset_of_direct_absorption_at_10_per_μm_eV": 3.84, "direct_absorption_at_589_nm_per_μm": 0, "efficiency_of_an_ideal_solar_cell_0.5_μm_thick_by_direct_absorption_percent": 0.5}, "ground_state": {"method": "r²SCAN", "program": "dft", "energy_above_hull_meV_per_atom": 76, "magnetic_order": "none"}, "notes_on_the_results": {"notes": ["Every transition is moved up by 0.81 eV, which makes the least direct gap 3.69 eV, as in HSE06. The band gap in HSE06 is 3.48 eV, and without phonons nothing is absorbed between the two.", "The transition across r²SCAN's least direct gap, at the zone-boundary point k = (0, 0, 0.5), is weak: its Kane energy 2|p|²/m is 0.07 eV, as a mean over polarisations. The first transition at that point whose mean Kane energy is 1 eV or more lies 1.37 eV higher.", "The polarisations' onsets lie close together: their spread, from where one reaches 1 per μm to where all do, is 0.01 eV.", "Up to 11 eV, the mean ε₂, smoothed by 0.1 eV, has peaks of 2.4 at 4.3 eV, 4.2 at 5.0 eV and 5.1 at 7.5 eV.", "Spin–orbit coupling, which is left out, narrows the least direct gap by 0.15 eV, and may move the onsets by as much."]}, "run_times": {"this_property": ["HSE06 single point with band energies (11 atoms, 54 k-points, bands at 6 k-points): 26 s on 16 vCPUs (Intel Xeon).", "r²SCAN single point with independent-particle optics (11 atoms, 96 k-points, 48-point k-mesh for the optics, 90 bands, k·p interpolation between the k-points): 74 s on 4 vCPUs (Intel Xeon).", "r²SCAN single point with independent-particle optics (11 atoms, 96 k-points, 1 k-point for the optics, 20 empty bands): 42 s on 4 vCPUs (Intel Xeon).", "Together these used 15 vCPU-minutes."]}}